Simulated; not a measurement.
{"formula": "RhCuAuIn", "space_group": "Pmmm", "property": "relaxed structure and formation energy", "method": {"name": "r²SCAN", "program": "dft", "known_error": "On alloys and other crystals with few anions or none in our tests, it missed measured formation enthalpies by 0.05 eV per atom and volumes by 1.5% on average. Its competing phases and elements may have used any of our builds. Put on one zero, their energies agreed within 0.13 meV per atom in nine of ten, but about one magnetic run in fifty ended in another state."}, "notes": ["A learned potential took the relaxation's first steps, and DFT finished it. No distortion of lower symmetry was looked for, except any that an order of spins or orbitals brings, so the crystal may be unstable against one.", "The values with spin–orbit coupling rest on a further run, with no atom moved. All the others leave it out.", "The hull is built from a list of measured and predicted phases of these elements, in the same method. Most of those were relaxed by a learned potential and then loosely by DFT, which in a few left the potential's cell as it was.", "In our tests the cohesive energies of 22 transition metals missed by 0.4 eV per atom on average, and a compound carries its elements' errors in proportion.", "The states at the Fermi level are averaged over about 0.1 eV.", "The formation energy is relative to fcc Rh, fcc Cu, fcc Au and tetragonal In.", "Our list of phases has no other structure of this formula, so none was compared."], "values": {"formation_energy_eV_per_atom": -0.243, "energy_above_hull_meV_per_atom": 43, "cohesive_energy_eV_per_atom": 4.03, "band_gap_eV": 0.0, "states_at_fermi_level_per_eV_per_atom": 0.21, "unenhanced_sommerfeld_coefficient_mJ_per_K2_per_mol_of_atoms": 0.51, "density_g_per_cm3": 12.72, "volume_Å3_per_atom": 15.61, "magnetic_order": "none", "formation_energy_with_spin_orbit_eV_per_atom": -0.252, "band_gap_with_spin_orbit_eV": 0.0, "states_at_fermi_level_with_spin_orbit_per_eV_per_atom": 0.22, "dimensions_of_bonding": 3, "is_polar": false, "nearest_neighbours_Å": {"Cu–Au": 2.72, "Rh–In": 2.72}, "neighbours": {"Rh": "4 In at 2.72 Å, 4 Cu at 2.84 Å and 4 Au at 2.87 Å [cuboctahedron]", "Cu": "4 Au at 2.72 Å, 4 Rh at 2.84 Å and 4 In at 2.87 Å [cuboctahedron]", "Au": "4 Cu at 2.72 Å, 4 In at 2.84 Å and 4 Rh at 2.87 Å [cuboctahedron]", "In": "4 Rh at 2.72 Å, 4 Au at 2.84 Å and 4 Cu at 2.87 Å [cuboctahedron]"}, "shortest_distances_of_other_pairs_Å": {"Rh–Rh": 3.81, "Cu–Cu": 3.81, "Au–Au": 3.81, "In–In": 3.81}, "lowest_mixture_of_other_formulas": [{"formula": "CuAu", "space_group": "P4/mmm", "share_of_atoms": 0.5, "formation_energy_eV_per_atom": -0.055, "structure_is_from": "the Materials Project"}, {"formula": "RhIn", "space_group": "Pm-3m", "share_of_atoms": 0.5, "formation_energy_eV_per_atom": -0.515, "structure_is_from": "the Materials Project"}], "energy_above_that_mixture_meV_per_atom": 43}, "structure": {"cell": {"a": 3.808, "b": 3.895, "c": 4.21}, "sites": [["Rh", "1a", 0, 0, 0], ["Cu", "1d", 0.5, 0, 0.5], ["Au", "1g", 0, 0.5, 0.5], ["In", "1f", 0.5, 0.5, 0]], "relaxed_in": "r²SCAN", "before_relaxation": {"source": "a calculated one from the Alexandria database", "space_group": "Pmmm", "cell": {"a": 3.872, "b": 3.929, "c": 4.259}, "sites": [["Rh", "1a", 0, 0, 0], ["Cu", "1d", 0.5, 0, 0.5], ["Au", "1g", 0, 0.5, 0.5], ["In", "1f", 0.5, 0.5, 0]]}}, "notes_on_the_results": {"notes": ["No lower state came from starting with parallel spins.", "Its electrons could fill whole bands, but these overlap the next by at least 1.42 eV."]}, "run_times": {"relaxation_and_ground_state": ["The learned potential PET-MAD, first guess at the structure, which DFT may not use (4 atoms): 13 s on 4 vCPUs (AMD EPYC).", "r²SCAN single point, 4 runs (4 atoms): from 5 s (490 k-points, light settings) to 9 s (490 k-points, spin-polarised, light settings) on 4 vCPUs (AMD EPYC), summing to 30 s.", "r²SCAN relaxation (4 atoms, 588 k-points, 5 steps): 13 s on 4 vCPUs (AMD EPYC).", "r²SCAN relaxation (4 atoms, 3,168 k-points, 5 steps): 18 s on 16 vCPUs (AMD EPYC).", "r²SCAN single point with band energies (4 atoms, 686 k-points, bands at 530 k-points): 18 s on 4 vCPUs (AMD EPYC).", "r²SCAN single point with density of states (4 atoms, 2,662 k-points): 30 s on 4 vCPUs (AMD EPYC).", "r²SCAN+SOC single point with density of states (4 atoms, 2,662 k-points): 35 s on 16 vCPUs (AMD EPYC).", "Together these used 21 vCPU-minutes."]}}